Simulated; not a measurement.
{"formula": "Pr6N3S4Br", "space_group": "Pnma", "property": "refractive index and optical absorption", "method": {"name": "r²SCAN by independent particles, moved to HSE06's gap, without excitons, local fields, phonons or spin–orbit coupling", "program": "our DFT code", "known_error": "We have no test with 4f electrons held in the core, and in our tests on 54 other crystals with direct gaps over 1.2 eV, it missed the refractive index measured below the gap by 3% on average."}, "notes": ["The 4f electrons of Pr are held in the core, so every transition from or to them is missing, and the real crystal can absorb light below these onsets.", "The onsets share the error of HSE06's gap. In our tests on six semiconductors with 4f electrons in the core, HSE06's gap was narrower than the measured one, mostly an edge of absorption, by 0.35 eV on average and by up to 0.6.", "The remaining notes are on the crystal's structure and ground state.", "Pr is calculated as trivalent, with its 4f electrons held in the core, so their moment and levels are left out. Its PAW file is pslibrary's, regenerated with an added f projector that was set by agreement with VASP.", "The gap in r²SCAN is typically 20 to 30% too narrow, by our tests."], "structure": {"cell": {"a": 11.599, "b": 4.066, "c": 27.593}, "sites": [["Pr", "4c", 0.0581, 0.25, 0.078], ["Pr", "4c", 0.0615, 0.25, 0.8072], ["Pr", "4c", 0.0994, 0.25, 0.5356], ["Pr", "4c", 0.1251, 0.25, 0.2835], ["Pr", "4c", 0.2549, 0.25, 0.6711], ["Pr", "4c", 0.2515, 0.25, 0.9359], ["N", "4c", 0.3867, 0.25, 0.7379], ["N", "4c", 0.4014, 0.25, 0.9861], ["N", "4c", 0.4381, 0.25, 0.6254], ["S", "4c", 0.2935, 0.25, 0.1023], ["S", "4c", 0.3095, 0.25, 0.3622], ["S", "4c", 0.357, 0.25, 0.4942], ["S", "4c", 0.3646, 0.25, 0.2355], ["Br", "4c", 0.4613, 0.25, 0.8627]], "relaxed_in": "r²SCAN", "starting_structure": "a measured one from the Crystallography Open Database"}, "values": {"refractive_index_at_long_wavelengths": 2.49, "electronic_permittivity": 6.18, "refractive_index_at_589_nm": 2.66, "refractive_index_at_589_nm_by_polarisation": {"along a": 2.65, "along b": 2.63, "along c": 2.69}, "birefringence_at_long_wavelengths": 0.043, "birefringence_at_589_nm": 0.062, "abbe_number": null, "onset_of_direct_absorption_at_1_per_μm_eV": 2.5, "onset_above_band_gap_eV": 0.41, "onset_of_direct_absorption_at_10_per_μm_eV": 3.46, "direct_absorption_at_589_nm_per_μm": 0, "efficiency_of_an_ideal_solar_cell_0.5_μm_thick_by_direct_absorption_percent": 10.1}, "ground_state": {"method": "r²SCAN", "program": "our DFT code", "energy_above_hull_meV_per_atom": 0, "magnetic_order_without_4f_moments": "none"}, "notes_on_the_results": {"notes": ["Every transition is moved up by 0.55 eV, which makes the least direct gap 2.38 eV, as in HSE06. The band gap in HSE06 is 2.09 eV, and without phonons nothing is absorbed between the two.", "The transition across r²SCAN's least direct gap, at Γ, is weak: its Kane energy 2|p|²/m is 0.07 eV, as a mean over polarisations (0.20 along a, 0.00 along b and 0.00 along c). That is summed over the 2 transitions within about 0.03 eV of the lowest. The first transition at that point whose mean Kane energy is 1 eV or more lies 1.12 eV higher.", "Some polarisation reaches 1 per μm at 2.42 eV, and at 2.72 eV all of them do, a spread of 0.30 eV. By axis, it is first reached at 2.42 eV along a, 2.72 eV along b and 2.49 eV along c.", "Up to 9 eV, the mean ε₂, smoothed by 0.1 eV, has a peak of 8.8 at 7.5 eV.", "The mean index rises by 0.1854 from 656 to 486 nm, for an Abbe number of 8.9, which doesn't count, since the crystal absorbs at or near those wavelengths.", "Sunlight (AM1.5G) offers 12.7 mA/cm² above the band gap of 2.09 eV, of which a film 500 nm thick on a mirror, with no reflection at its front, absorbs 6.2 by direct transitions. With only the radiative loss of a perfect absorber with that gap, a film's efficiency would be 10.1%."]}, "run_times": {"this_property": ["Our DFT code, HSE06 single point with band energies (56 atoms, 6 k-points, bands at 6 k-points): 70 min on 32 vCPUs (AMD EPYC).", "Our DFT code, r²SCAN single point with independent-particle optics, 2 runs (56 atoms, 21 k-points): 66 s (1 k-point for the optics, 213 empty bands) and 24 min (359 empty bands, k·p interpolation between the k-points) on 16 vCPUs (AMD EPYC).", "Together these used 44 vCPU-hours."]}}